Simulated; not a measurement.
{"material": "amorphous Y₃₆Zr₃₅La₂₉ oxynitride with 31% N", "family": "amorphous high-κ oxides", "design": {"base": "Y", "second": "La", "second_percent": 29, "third": "Zr", "third_percent": 35, "fourth": null, "fourth_percent": 0, "nitrogen": 31}, "nominal_atomic_percent": {"La": 11.84, "N": 18.35, "O": 40.84, "Y": 14.69, "Zr": 14.28}, "method": "One cell of this glass, which learned potentials quenched from the melt and DFT then relaxed. One cell's values scatter about the glass's. Springs kept the hot anions from pairing. So fast a quench leaves more disorder than a real glass has, and the composition may really crystallise or unmix. VASP then calculated the cells in r²SCAN+rVV10 at one k-point, without spin. A cell counts as relaxed if no force is over 0.15 eV/Å. A learned potential proposes how the ions follow a strain or a field, and directions in which it slides are pinned. That can leave one cell's modulus a fifth too high. The moduli are Voigt's averages, an upper bound. Neighbours are counted within 1.32 times the cation's usual distance to its three nearest anions, and their means are over the cations. The mean bond length averages each kind of bond's median. The formation energy is from the elements' crystals and molecules, whose runs had their own cutoff and k-meshes, with no correction. The electrons' responses are plain r²SCAN's. The spectrum is of independent electrons on a finer mesh, with the empty bands raised by HSE06's shift. Tauc's line is fitted where α is 30,000 to 200,000 per cm, and no gap is given where it ends well below the cells' lowest transitions. The index is at 633 nm, from ε∞ in a finite field, with that spectrum's dispersion.", "check_against_measurements": {"summary": "Against measurements on dense films and bulk glasses of oxides and oxynitrides, this method's mean error, and its root-mean-square error in a change, were: density 1% low and 5% (45 cases); Young's modulus 18% low and 21% (29 cases); index 1% high and 3% (34 cases); dielectric constant κ 3% low and 37% (76 cases); Tauc gap 13% low and 23% (31 cases, and 1 with no value). Over amorphous materials of all sorts, they were 1% high and 2% for 50 bond lengths, and 1% high and 13% for 53 coordination numbers. No formation energy or thermal conductivity was compared.", "properties": {"density": {"bar": "met", "least_change_taken_as_resolved": "12%"}, "Young's modulus": {"bar": "missed, with an error in a change of 21% (23% among films), against a bar of 11% and 64% for predicting no change", "least_change_taken_as_resolved": "26%"}, "refractive index": {"bar": "missed, with an error in a change of 4.1% among films, against a bar of 3.5% and 19% for predicting no change", "least_change_taken_as_resolved": "7%"}, "dielectric constant κ": {"bar": "missed, with an error in a change of 37% (45% among films), against a bar of 15% and 90% for predicting no change", "least_change_taken_as_resolved": "57%"}, "Tauc gap": {"bar": "missed, with an error in a change of 23%, against a bar of 9% and 39% for predicting no change", "least_change_taken_as_resolved": "26%"}, "mean bond length": {"bar": "missed, with an error in a change of 2.7% among films, against a bar of 2% and 22% for predicting no change", "least_change_taken_as_resolved": "4%"}, "mean coordination number": {"bar": "missed, with an error in a change of 13% (15% among films), against a bar of 10% and 69% for predicting no change", "least_change_taken_as_resolved": "17%"}}}, "known_limit": "In the comparison with measurements, five of nine films with much La or Zr had a calculated κ of 1.6 to 1.8 times the measured one, though two of LaLuO₃ had a third too little. So a rise in κ that comes from adding either may not be real.", "atoms_in_the_cell": {"La": 12, "N": 18, "O": 40, "Y": 14, "Zr": 14}, "density_g_per_cm3": 5.669, "youngs_modulus_gpa": 110.404, "mean_coordination": 5.875, "mean_bond_length_angstrom": 2.305, "formation_energy_ev_per_atom": -3.067, "bulk_modulus_gpa": 89.347, "shear_modulus_gpa": 42.658, "failures": [], "structure_from_the_learned_potential": {"cubic_cell_side_angstrom": 11.418, "positions_angstrom": {"La": [[5.411, 4.222, 2.877], [8.011, 4.79, 5.936], [2.116, 6.003, 8.634], [10.737, 0.151, 0.819], [11.054, 7.533, 0.037], [2.252, 9.656, 9.86], [6.554, 8.026, 4.704], [5.679, 8.163, 9.221], [0.005, 4.973, 6.018], [1.347, 3.753, 0.163], [2.76, 0.952, 1.428], [5.241, 4.385, 9.72]], "N": [[9.43, 3.629, 7.64], [10.884, 6.449, 8.124], [9.563, 0.007, 2.904], [3.021, 4.057, 7.036], [1.949, 1.539, 3.678], [9.431, 9.151, 0.878], [0.877, 7.192, 2.293], [1.3, 11.142, 7.552], [11.034, 2.519, 1.523], [3.528, 1.247, 5.908], [8.784, 0.401, 5.859], [6.751, 9.307, 11.085], [6.595, 11.285, 2.653], [1.005, 4.221, 3.949], [8.666, 8.966, 4.089], [6.652, 1.022, 8.08], [8.423, 9.78, 8.346], [9.66, 3.052, 4.723]], "O": [[1.339, 10.199, 1.213], [8.57, 0.469, 11.039], [7.552, 3.009, 2.061], [1.733, 7.419, 10.533], [5.712, 6.148, 11.327], [0.791, 2.546, 6.364], [6.17, 2.386, 4.758], [4.717, 2.103, 2.225], [6.29, 2.266, 10.458], [6.256, 5.7, 4.64], [7.696, 7.038, 6.976], [4.061, 8.627, 10.929], [5.841, 10.465, 5.655], [3.151, 4.956, 1.797], [6.086, 4.313, 7.348], [0.687, 3.9, 9.14], [3.622, 10.598, 2.671], [2.461, 9.8, 5.015], [4.501, 6.304, 8.58], [4.711, 0.152, 0.092], [8.774, 7.492, 9.963], [4.876, 7.903, 6.316], [11.095, 9.862, 9.955], [4.545, 10.291, 8.72], [4.079, 2.068, 8.839], [8.705, 3.926, 10.448], [0.162, 9.136, 4.102], [10.95, 5.161, 11.23], [3.768, 4.669, 4.414], [6.602, 8.259, 2.293], [2.418, 8.416, 7.864], [10.477, 9.198, 6.715], [11.23, 0.675, 5.019], [1.765, 6.594, 5.325], [9.051, 6.149, 1.77], [3.108, 4.863, 10.446], [9.815, 6.206, 5.078], [3.523, 7.875, 2.381], [10.143, 1.102, 8.466], [1.756, 1.576, 10.691]], "Y": [[4.579, 5.685, 6.35], [3.96, 9.775, 6.675], [1.91, 2.177, 8.357], [10.173, 7.351, 3.325], [8.312, 2.057, 9.37], [3.466, 6.686, 0.406], [4.892, 0.531, 3.988], [9.341, 4.053, 1.126], [8.101, 1.616, 3.846], [5.274, 2.371, 6.825], [5.046, 9.557, 1.281], [6.503, 1.343, 1.013], [7.534, 7.221, 0.574], [1.035, 8.427, 6.17]], "Zr": [[9.996, 10.417, 4.674], [2.609, 3.169, 5.184], [7.379, 10.938, 6.968], [5.192, 0.657, 9.569], [1.744, 0.294, 5.472], [10.128, 1.987, 6.453], [1.925, 9.1, 2.814], [10.802, 10.682, 8.163], [10.261, 4.753, 9.213], [0.022, 2.406, 3.536], [8.523, 9.836, 10.477], [8.122, 9.919, 2.338], [9.222, 7.79, 7.911], [2.097, 5.834, 3.34]]}}, "structure_relaxed_by_dft": {"cubic_cell_side_angstrom": 11.417, "positions_angstrom": {"La": [[5.397, 4.241, 2.856], [7.985, 4.781, 5.946], [2.111, 5.994, 8.644], [10.76, 0.164, 0.76], [11.067, 7.549, 0.057], [2.284, 9.64, 9.876], [6.543, 8.043, 4.681], [5.715, 8.154, 9.147], [11.399, 4.967, 6.037], [1.329, 3.75, 0.164], [2.771, 0.934, 1.422], [5.258, 4.372, 9.719]], "N": [[9.407, 3.642, 7.664], [10.904, 6.455, 8.138], [9.579, 0.036, 2.911], [3.029, 4.038, 7.056], [1.881, 1.482, 3.633], [9.442, 9.199, 0.861], [0.875, 7.2, 2.307], [1.348, 11.138, 7.578], [11.011, 2.538, 1.525], [3.532, 1.258, 5.849], [8.77, 0.415, 5.844], [6.745, 9.294, 11.047], [6.604, 11.3, 2.624], [0.987, 4.21, 3.946], [8.665, 8.975, 4.093], [6.662, 1.042, 8.064], [8.382, 9.753, 8.321], [9.639, 3.072, 4.746]], "O": [[1.358, 10.154, 1.172], [8.563, 0.489, 11.027], [7.529, 3.052, 2.063], [1.75, 7.395, 10.542], [5.735, 6.065, 11.399], [0.788, 2.545, 6.381], [6.184, 2.372, 4.775], [4.718, 2.104, 2.215], [6.281, 2.27, 10.435], [6.241, 5.717, 4.624], [7.652, 7.018, 7.03], [4.088, 8.601, 10.925], [5.833, 10.464, 5.636], [3.153, 4.945, 1.807], [6.071, 4.31, 7.347], [0.666, 3.902, 9.137], [3.635, 10.589, 2.662], [2.474, 9.794, 5.011], [4.506, 6.297, 8.594], [4.696, 0.148, 0.077], [8.784, 7.485, 9.951], [4.902, 7.914, 6.345], [11.126, 9.859, 9.941], [4.588, 10.279, 8.7], [4.044, 2.009, 8.832], [8.677, 3.959, 10.463], [0.173, 9.161, 4.116], [10.949, 5.162, 11.244], [3.751, 4.669, 4.435], [6.631, 8.278, 2.27], [2.424, 8.404, 7.86], [10.489, 9.194, 6.735], [11.223, 0.663, 5.102], [1.757, 6.575, 5.339], [9.083, 6.194, 1.765], [3.122, 4.818, 10.453], [9.804, 6.255, 5.145], [3.543, 7.867, 2.38], [10.154, 1.102, 8.476], [1.672, 1.53, 10.708]], "Y": [[4.584, 5.7, 6.35], [3.95, 9.777, 6.676], [1.866, 2.138, 8.399], [10.173, 7.356, 3.356], [8.317, 2.096, 9.347], [3.497, 6.66, 0.395], [4.911, 0.533, 3.972], [9.327, 4.089, 1.131], [8.092, 1.636, 3.837], [5.246, 2.37, 6.826], [5.065, 9.552, 1.263], [6.494, 1.383, 0.998], [7.541, 7.211, 0.552], [1.033, 8.412, 6.166]], "Zr": [[9.991, 10.435, 4.673], [2.589, 3.174, 5.235], [7.367, 10.945, 6.952], [5.207, 0.644, 9.562], [1.755, 0.287, 5.448], [10.115, 1.993, 6.45], [1.938, 9.093, 2.807], [10.852, 10.693, 8.161], [10.251, 4.778, 9.227], [11.409, 2.396, 3.519], [8.513, 9.857, 10.458], [8.147, 9.941, 2.339], [9.223, 7.782, 7.894], [2.092, 5.817, 3.353]]}}, "run_times": ["melt and quench on the learned potential PET-MAD-S 1.6 (with VASP's single points, to correct its pressure), 6 runs (98 to 103 atoms): 6,789 to 10,087 s each on 4 vCPUs (AMD EPYC).", "r²SCAN+rVV10 relaxation in VASP, 6 runs (98 to 103 atoms): 425 to 2,012 s each on 16 vCPUs (AMD EPYC, Intel Xeon).", "r²SCAN response to a field in VASP, 4 runs (98 to 103 atoms): 2,268 to 4,625 s each on 16 vCPUs (AMD EPYC, Intel Xeon).", "r²SCAN+rVV10 force constants in VASP, 4 runs (98 to 103 atoms): 755 to 1,581 s each on 16 vCPUs (AMD EPYC).", "r²SCAN+rVV10 elastic constants in VASP, 6 runs (98 to 103 atoms): 744 to 1,985 s each on 16 vCPUs (AMD EPYC).", "HSE06 levels in VASP, 4 runs (98 to 103 atoms): 313 to 566 s each on 16 vCPUs (AMD EPYC, Intel Xeon).", "r²SCAN optical spectrum in VASP, 4 runs (98 to 103 atoms): 495 to 1,508 s each on 16 vCPUs (AMD EPYC, Intel Xeon)."]}